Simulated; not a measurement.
{"formula": "Sr2BN2F", "space_group": "Pnma", "property": "point defect", "of": {"defect": "C on N's site", "site": ["N", "4c", 0.1472, 0.25, 0.9337]}, "method": {"name": "r²SCAN supercell at one k-point, searched from several starting structures in PBEsol, corrected for its size, and set against HSE06's band edges", "program": "VASP 6.6.1, with our DFT code for the band edges and the permittivity, and pydefect 0.10.1 for the correction", "known_error": "Twenty-four acceptors' levels were 0.26 eV from measured ones on average, and mostly too deep; formation energies were 0.5 eV off for Schottky and Frenkel pairs, nearly all in halides, and a like calculation of neutral oxygen vacancies was 0.8 eV off."}, "notes": ["Each charge's spin was chosen at a k-point that splits degenerate levels, and in PBEsol unless another came close there, so a higher one may be the true one. Only the nearest neighbours are listed, so longer bonds may be left out. HSE06 often makes so wide a gap too narrow, by a few tenths of an eV or, in the widest, by over 2 eV, so levels may lie further from one edge or both than is given, and one just inside the true gap may be missed. The edges' error also passes into the formation energies of charged states, and of those with a shallow or localised carrier.", "The remaining notes are on the crystal's structure and ground state.", "The gap in r²SCAN is typically 20 to 30% too narrow, by our tests."], "structure": {"cell": {"a": 9.865, "b": 3.908, "c": 10.197}, "sites": [["Sr", "4c", 0.0262, 0.25, 0.1616], ["Sr", "4c", 0.1767, 0.25, 0.5201], ["B", "4c", 0.2289, 0.25, 0.8276], ["N", "4c", 0.1472, 0.25, 0.9337], ["N", "4c", 0.3173, 0.25, 0.7293], ["F", "4c", 0.4538, 0.25, 0.1005]], "relaxed_in": "r²SCAN", "starting_structure": "a measured one from the Crystallography Open Database"}, "values": {"host_band_gap_eV": 3.74, "stable_charges": [1, 0, -1], "transition_levels": [{"charges": "+1/0", "above_valence_band_eV": 0.6, "below_conduction_band_eV": 3.14}, {"charges": "0/-1", "above_valence_band_eV": 1.66, "below_conduction_band_eV": 2.08}], "formation_energy_with_fermi_level_at_valence_band_top_eV": {"+1": 1.01, "0": 1.61, "-1": 3.27}, "formation_energy_with_fermi_level_in_mid_gap_eV": 1.4, "growth_for_these_energies": {"favours_the_defect": "most", "chemical_potentials_from_elements_at_0_K_eV": {"C": -0.29, "N": -2.62}, "in_equilibrium_with": ["elemental Sr", "solid SrF₂ from the Materials Project", "solid Sr₂C₃ from our own calculations", "solid SrB₂C₂ (structure by analogy)"]}, "unpaired_electrons": {"+1": 2, "0": 1, "-1": 0}, "capture_of_a_carrier": {"charge_before": 0, "captures": "electron", "zero_phonon_line_eV": 2.08, "relaxation_energy_eV": 0.66, "mean_phonon_energy_meV": 75, "huang_rhys_factor": 8.7, "classical_barrier_to_nonradiative_capture_eV": 0.78, "emission_peak_if_radiative_eV": 1.43, "emission_width_at_300_K_eV": 0.55}}, "ground_state": {"method": "r²SCAN", "program": "our DFT code", "energy_above_hull_meV_per_atom": 0, "magnetic_order": "none"}, "notes_on_the_results": {"notes": ["Charges from +1 to −1 were calculated, in a supercell of 72 atoms whose images lie 9.9 Å apart. There, at one mean-value k-point, away from Γ, VASP relaxed ten defect structures with PBEsol, and then, with r²SCAN, the best at each charge that the defect held. A relaxation stops, often at its first step in the second functional, once it is predicted to gain under 4 meV more in the first or 8 meV in the second, and that gain is counted. One that runs out of steps may have up to 50 meV left. The size correction (after Kumagai and Oba) uses a static permittivity of 9.4 to 10.4 by axis. Of two sites it is on the one that is lowest at a charge of −1, by 0.06 eV in PBEsol. Its other charges were started only there, and on another site its levels may differ.", "Aligned by the mean electrostatic potential, HSE06's valence-band top lies 0.49 eV below r²SCAN's, and its conduction-band bottom 0.20 eV above r²SCAN's, whose gap is 3.05 eV with the supercell's settings. Unless it is said below, a deep level stays put while those edges move, so its depth changes by that edge's shift.", "At a charge of −1, it has 1 B at 1.43 Å, where N had 1 B at 1.35 Å. At a charge of 0, with one unpaired electron and 78% of the atoms' spin on one C and one N, it has 1 B at 1.45 Å, where N had 1 B at 1.35 Å. At a charge of +1, with two unpaired electrons and 74% of the atoms' spin on one C and one N, it has 1 B at 1.46 Å, where N had 1 B at 1.35 Å.", "At a charge of 0 the defect can capture an electron from the conduction-band bottom, which frees 2.08 eV. The atoms then move, by 2.0 amu^½ Å in mass-weighted distance, and give 0.66 eV to phonons, so the emission peaks at 1.43 eV. Of that relaxation, 0.34 eV is the correction for the cell's size, mostly for the ions' polarisation beyond it. The motion and its forces are only those within the cell. By the forces that set off that motion, the phonons' mean energy is 75 meV, and so the Huang–Rhys factor is 8.7. That makes the band 0.52 eV wide at half its height in the cold, and 0.55 eV at 300 K. The two states' parabolas cross 0.78 eV up, which is the classical barrier to capture without light. Any error in HSE06's gap passes into these energies. Stiff modes rule the phonons' mean energy, so the Huang–Rhys factor is a lower bound. In our tests in GaN, this method's emission peaks were 0.15 to 0.9 eV too low.", "F₂ and N₂ are taken as no richer than at 1000 K and 1 bar, and all else is at 0 K. With the Fermi level less than 0.47 eV below the conduction-band bottom its energy is below zero, so it would form until it had pushed the Fermi level back."]}, "run_times": {"this_property": ["Our DFT code, r²SCAN single point (24 atoms, 24 k-points): 14 s on 4 vCPUs (AMD EPYC).", "Our DFT code, HSE06 single point (24 atoms, 12 k-points): 58 s on 16 vCPUs (AMD EPYC).", "Our DFT code, r²SCAN single point with band energies (24 atoms, 48 k-points, bands at 4 k-points): 24 s on 4 vCPUs (AMD EPYC).", "Our DFT code, r²SCAN DFPT Γ-point phonons, permittivity and Born charges with their ground state (24 atoms, 24 k-points, further k-points of its own for the field's response): 51 s on 16 vCPUs (AMD EPYC).", "pydefect, finite-size charge corrections, 12 runs: 2 to 3 s each on 4 vCPUs (AMD EPYC), summing to 28 s.", "Its runs, timed or not, include those on the perfect crystal, and any on an element, but not those behind its hull of competing phases."]}}